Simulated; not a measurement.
{"material": "amorphous In₄₈Mg₂₄Ga₂₀Zn₈ oxide", "family": "amorphous oxide semiconductors", "design": {"base": "In", "second": "Zn", "second_percent": 8, "third": "Ga", "third_percent": 20, "fourth": "Mg", "fourth_percent": 24}, "nominal_atomic_percent": {"Ga": 8.55, "In": 20.51, "Mg": 10.26, "O": 57.26, "Zn": 3.42}, "method": "One cell of this glass, which learned potentials quenched from the melt and DFT then relaxed. One cell's values scatter about the glass's. Springs kept the hot anions from pairing. So fast a quench leaves more disorder than a real glass has, and the composition may really crystallise or unmix. VASP then calculated the cells in r²SCAN+rVV10 at one k-point, without spin. A cell counts as relaxed if no force is over 0.15 eV/Å. A learned potential proposes how the ions follow a strain or a field, and directions in which it slides are pinned. That can leave one cell's modulus a fifth too high. The moduli are Voigt's averages, an upper bound. Neighbours are counted within 1.32 times the cation's usual distance to its three nearest anions, and their means are over the cations. The mean bond length averages each kind of bond's median. The formation energy is from the elements' crystals and molecules, whose runs had their own cutoff and k-meshes, with no correction. The electrons' responses are plain r²SCAN's. ε∞ is from our DFT code, by perturbation theory on a 3×3×3 mesh, with the cells as VASP had relaxed them. The ions' part of κ is VASP's, with Born charges from a finite field at one k-point. The spectrum is VASP's, of independent electrons on a 3×3×3 mesh, with the empty bands raised by HSE06's shift. Tauc's line is fitted where α is 30,000 to 200,000 per cm, and no gap is given where it ends well below the cells' lowest transitions. The index is at 633 nm, from our DFT code's ε∞, with that spectrum's dispersion.", "check_against_measurements": {"summary": "Against measurements on dense films and bulk glasses of oxides and oxynitrides, this method's mean error, and its root-mean-square error in a change, were: density 1% low and 5% (45 cases); Young's modulus 18% low and 21% (29 cases); index 1% high and 3% (34 cases); dielectric constant κ 3% low and 37% (76 cases); Tauc gap 13% low and 23% (31 cases, and 1 with no value). Over amorphous materials of all sorts, they were 1% high and 2% for 50 bond lengths, and 1% high and 13% for 53 coordination numbers. No formation energy or thermal conductivity was compared. Those cases had ε∞ from VASP's finite field at one k-point, so the index and κ with our DFT code's ε∞ haven't been compared with measurements.", "properties": {"density": {"bar": "met", "least_change_taken_as_resolved": "12%"}, "Young's modulus": {"bar": "missed, with an error in a change of 21% (23% among films), against a bar of 11% and 64% for predicting no change", "least_change_taken_as_resolved": "26%"}, "refractive index": {"bar": "missed, with an error in a change of 4.1% among films, against a bar of 3.5% and 19% for predicting no change", "least_change_taken_as_resolved": "7%"}, "dielectric constant κ": {"bar": "missed, with an error in a change of 37% (45% among films), against a bar of 15% and 90% for predicting no change", "least_change_taken_as_resolved": "57%"}, "mean bond length": {"bar": "missed, with an error in a change of 2.7% among films, against a bar of 2% and 22% for predicting no change", "least_change_taken_as_resolved": "4%"}, "mean coordination number": {"bar": "missed, with an error in a change of 13% (15% among films), against a bar of 10% and 69% for predicting no change", "least_change_taken_as_resolved": "17%"}}}, "atoms_in_the_cell": {"Ga": 9, "In": 21, "Mg": 10, "O": 58, "Zn": 3}, "density_g_per_cm3": 5.784, "youngs_modulus_gpa": 113.216, "mean_coordination": 5.07, "mean_bond_length_angstrom": 2.069, "formation_energy_ev_per_atom": -2.027, "static_dielectric_constant": 13.28, "refractive_index": 2.037, "bulk_modulus_gpa": 118.419, "shear_modulus_gpa": 42.224, "electronic_dielectric_constant": 3.968, "hse06_gap_between_levels_at_gamma_ev": 2.755, "failures": [], "structure_from_the_learned_potential": {"cubic_cell_side_angstrom": 10.831, "positions_angstrom": {"Ga": [[0.229, 9.047, 3.478], [3.306, 9.262, 4.276], [5.594, 10.339, 6.46], [8.292, 2.379, 10.407], [3.496, 1.456, 0.865], [2.479, 7.152, 6.656], [9.121, 10.489, 9.275], [6.422, 8.18, 8.862], [9.091, 4.555, 5.66]], "In": [[0.762, 10.28, 7.189], [8.627, 9.576, 5.957], [2.328, 4.376, 1.198], [3.584, 9.834, 8.867], [5.901, 7.33, 5.945], [3.434, 1.868, 6.738], [3.917, 2.308, 3.721], [9.681, 2.119, 7.344], [0.194, 6.587, 1.658], [8.942, 3.656, 2.678], [9.478, 7.283, 8.077], [5.634, 5.675, 2.491], [1.39, 2.075, 9.411], [1.043, 4.676, 7.236], [4.227, 4.785, 8.438], [6.019, 10.189, 0.334], [0.322, 1.652, 1.584], [7.295, 4.702, 8.135], [3.436, 8.069, 1.002], [7.903, 6.028, 0.272], [8.265, 7.216, 3.654]], "Mg": [[5.889, 9.791, 3.407], [9.04, 9.921, 1.734], [1.063, 3.81, 4.287], [10.397, 4.686, 10.251], [1.656, 7.073, 9.369], [2.956, 5.97, 3.878], [7.009, 2.012, 5.34], [6.015, 1.445, 9.029], [6.891, 1.592, 2.04], [0.537, 0.971, 4.4]], "O": [[3.657, 7.571, 5.081], [9.643, 6.679, 10.022], [5.73, 3.442, 8.884], [2.31, 0.657, 8.055], [7.156, 10.408, 2.038], [3.724, 6.184, 1.784], [6.985, 8.674, 4.623], [10.66, 2.604, 3.381], [10.542, 10.735, 2.803], [4.626, 10.437, 4.898], [9.573, 5.096, 1.303], [7.353, 9.674, 9.589], [9.9, 10.071, 0.042], [8.426, 4.1, 9.835], [6.6, 1.732, 0.08], [1.411, 8.361, 2.041], [6.65, 6.393, 9.394], [4.403, 0.422, 10.34], [4.219, 9.106, 2.621], [9.771, 9.347, 7.859], [3.67, 3.232, 0.014], [5.093, 2.524, 5.53], [3.22, 6.504, 8.31], [5.168, 8.791, 7.467], [7.035, 7.139, 1.863], [5.575, 5.412, 6.907], [2.419, 2.409, 2.24], [9.154, 5.313, 4.036], [8.839, 5.613, 7.093], [10.8, 3.533, 8.569], [9.006, 1.97, 1.201], [2.296, 8.902, 7.311], [1.336, 5.851, 0.002], [4.977, 8.585, 10.269], [8.018, 3.219, 6.497], [0.715, 3.213, 0.227], [7.227, 0.237, 6.077], [2.21, 2.121, 5.033], [2.148, 5.523, 5.676], [1.603, 9.876, 4.554], [0.679, 6.708, 7.692], [1.79, 0.672, 0.329], [2.236, 8.736, 10.21], [8.164, 1.343, 8.833], [9.672, 8.09, 2.316], [4.245, 4.435, 3.688], [7.572, 8.009, 7.252], [6.702, 4.405, 1.257], [10.654, 0.78, 8.712], [2.693, 3.437, 7.964], [1.369, 5.248, 2.915], [7.382, 2.629, 3.58], [4.876, 1.259, 2.206], [10.681, 3.629, 5.863], [10.236, 0.519, 5.958], [9.902, 8.387, 4.863], [6.472, 5.956, 4.428], [4.888, 0.633, 7.701]], "Zn": [[5.562, 3.481, 0.088], [0.898, 9.705, 0.389], [5.448, 4.434, 5.237]]}}, "structure_relaxed_by_dft": {"cubic_cell_side_angstrom": 10.815, "positions_angstrom": {"Ga": [[0.228, 9.042, 3.5], [3.292, 9.252, 4.274], [5.585, 10.306, 6.458], [8.301, 2.367, 10.372], [3.507, 1.485, 0.826], [2.465, 7.109, 6.637], [9.121, 10.459, 9.258], [6.399, 8.164, 8.886], [9.041, 4.525, 5.628]], "In": [[0.769, 10.245, 7.114], [8.614, 9.556, 5.964], [2.339, 4.404, 1.169], [3.568, 9.82, 8.849], [5.898, 7.295, 5.975], [3.422, 1.849, 6.71], [3.906, 2.317, 3.7], [9.64, 2.105, 7.322], [0.19, 6.6, 1.651], [8.934, 3.663, 2.646], [9.463, 7.26, 8.038], [5.643, 5.651, 2.516], [1.376, 2.062, 9.368], [1.028, 4.642, 7.215], [4.199, 4.735, 8.512], [6.011, 10.209, 0.349], [0.343, 1.67, 1.569], [7.269, 4.697, 8.117], [3.438, 8.052, 1.0], [7.891, 6.015, 0.275], [8.264, 7.197, 3.667]], "Mg": [[5.889, 9.749, 3.415], [9.034, 9.929, 1.753], [1.051, 3.871, 4.291], [10.38, 4.691, 10.224], [1.64, 7.087, 9.326], [2.951, 5.978, 3.854], [6.986, 1.995, 5.339], [6.016, 1.439, 9.002], [6.903, 1.596, 2.048], [0.503, 1.025, 4.399]], "O": [[3.648, 7.548, 5.076], [9.612, 6.674, 9.991], [5.741, 3.42, 8.886], [2.3, 0.635, 8.014], [7.151, 10.397, 2.065], [3.749, 6.164, 1.758], [6.978, 8.652, 4.639], [10.674, 2.642, 3.351], [10.547, 10.739, 2.815], [4.618, 10.43, 4.889], [9.571, 5.105, 1.285], [7.352, 9.658, 9.602], [9.897, 10.081, 0.062], [8.408, 4.102, 9.818], [6.61, 1.705, 0.081], [1.427, 8.361, 2.072], [6.601, 6.362, 9.408], [4.403, 0.446, 10.292], [4.208, 9.1, 2.619], [9.775, 9.319, 7.84], [3.697, 3.297, 10.772], [5.078, 2.504, 5.505], [3.189, 6.446, 8.297], [5.136, 8.766, 7.474], [7.03, 7.114, 1.879], [5.524, 5.397, 6.935], [2.447, 2.439, 2.192], [9.177, 5.306, 4.011], [8.776, 5.625, 7.032], [10.751, 3.522, 8.552], [9.019, 1.966, 1.19], [2.265, 8.844, 7.344], [1.329, 5.879, 10.805], [4.97, 8.584, 10.28], [7.964, 3.211, 6.498], [0.734, 3.226, 0.199], [7.22, 0.233, 6.087], [2.197, 2.123, 5.007], [2.095, 5.491, 5.619], [1.588, 9.865, 4.62], [0.661, 6.668, 7.659], [1.799, 0.679, 0.308], [2.235, 8.727, 10.203], [8.147, 1.327, 8.798], [9.656, 8.101, 2.327], [4.241, 4.444, 3.692], [7.547, 8.006, 7.272], [6.736, 4.366, 1.306], [10.642, 0.769, 8.675], [2.674, 3.408, 7.938], [1.373, 5.268, 2.888], [7.425, 2.597, 3.597], [4.888, 1.29, 2.175], [10.636, 3.586, 5.851], [10.184, 0.51, 5.93], [9.896, 8.352, 4.887], [6.492, 5.929, 4.459], [4.88, 0.637, 7.683]], "Zn": [[5.602, 3.466, 0.106], [0.908, 9.694, 0.405], [5.422, 4.422, 5.267]]}}, "run_times": ["r²SCAN response to a field in our DFT code, 4 runs (98 to 103 atoms): 25 to 27 s each on one H100."]}